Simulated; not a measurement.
{"material": "amorphous SiO₂/largely crystalline HfO₂ with an oxide layer of 75% Nb and 25% Al", "family": "dipole layers between amorphous silica and largely crystalline hafnia", "design": {"dopant": "Nb", "codopant": "Al", "share": 25}, "added_cations_1e14_per_cm2": {"Al": 1.81, "Nb": 5.44}, "method": "Learned potentials made this structure. NEP89 quenched the two films, and PET-MAD relaxed them, and then, with every mass set to 25 u, melted the middle of the stack at 5000 K, held it at 3200 K for 4.5 ps, cooled it to 1400 K in 9 ps and then to 100 K, and relaxed it. r²SCAN at 500 eV (PAW, Γ point, dipole correction) then relaxed it for up to 12 steps, towards 0.12 eV/Å. Atoms tagged 0 stayed where the potentials put them, and those tagged 2 moved as one body. The undoped stacks' and crystalline oxides' values were calculated beforehand in the DFT code, with the same PAW files. A threshold shift is the vacuum step of a blank, which is the same stack with a layer of HfO₂, less this stack's.", "check_against_measurements": "This method missed its check: for six elements, differences between mean shifts were 0.32 V off, where 0.25 was allowed and predicting no change gives 0.44. That supports a large change's direction, and not its size. The other quantities are unchecked. Measured with Al alone, in other stacks: +40 mV for each 10¹⁴/cm² (Suarez-Segovia et al., IEEE Electron Device Letters), and +0.12 V for 0.56 nm of its oxide (Zheng et al., IEEE Transactions on Electron Devices, 2022). No measured shift was compared for Nb.", "limits": "There is no silicon channel, gate metal or fixed charge, and the layer was put at the interface by hand. The potentials have no explicit long-range electrostatics. PET-MAD's energies favour large dipoles more than r²SCAN's do, so it probably exaggerates differences between layers. The slab's free faces can set its gap. The melt's height is fixed by an assumed volume for each oxide, which the added thickness mostly repeats.", "note": "This is one small glass. Its step scatters from glass to glass by 0.6 to 1.2 V, depending on the layer, so only the mean of many is a prediction. A state's shares are as the DFT code divides it among the atoms, and another division would give other shares.", "zero_of_the_shifts": "The blank only adds HfO₂ to HfO₂, which should shift nothing, yet its vacuum step lies 0.26 ± 0.05 V from that of the stack with no layer, for an unknown cause. So the zero of these shifts is unsure by about that much, and those from the blank were mostly more negative than the measured ones. This layer's mean shift is negative from the blank and positive from the stack with no layer, so the calculation doesn't show which way it moves a threshold.", "threshold_shift_of_all_cells_V": {"mean": -0.023, "standard_error": 0.067, "cells": 127, "mean_from_the_stack_with_no_layer": 0.238}, "r2SCAN": {"vacuum_step_hafnia_less_silica_eV": -1.43, "slab_gap_eV": 3.492, "highest_filled_state_shares": {"Si": 0.0, "O": 0.95, "Hf": 0.03, "Nb": 0.02, "Al": 0.0}, "lowest_empty_state_shares": {"Si": 0.01, "O": 0.31, "Hf": 0.06, "Nb": 0.62, "Al": 0.0}, "threshold_shift_V": -0.403, "largest_force_left_eV_per_angstrom": 0.105, "dopants": {"Al": {"effective_coordination_number": 4.17, "oxygen_bond_angstrom": 1.801, "share_of_its_oxygens_on_Si": 0.33, "share_of_its_oxygens_on_Hf": 0.56}, "Nb": {"effective_coordination_number": 4.75, "oxygen_bond_angstrom": 1.916, "share_of_its_oxygens_on_Si": 0.3, "share_of_its_oxygens_on_Hf": 0.59}}, "Si_O_Si_bridges": 43, "oxygens_on_one_Si": 10, "O_O_bonds": 0}, "structure_from_the_learned_potentials": {"cell_angstrom": [10.5, 10.5, 30.0], "elements": "Si O O O O Si O Si O O O O O O O O Si O O O O Si Si O Si Si Si Si O O O O O O O O O Si O O O Si Si O O O Si O Si Si Si Si O O Si O O O O O O O Si Si O O Si Si O Si O O Hf O O O Hf O O Hf O Hf Hf Hf O O O Hf Hf Hf O O O O O O O O O O O Hf O Hf Hf O O O Hf Hf O Hf O Hf O O O O O Hf Hf O O O O O Hf O O O O Hf Hf O Hf O O O O O O O Hf Hf O Nb O O O O O O O O Nb O Al Nb Nb Nb O O Al O O O O O Nb O", "tags": "11111001100110100000000001110111011111111100100110011011011010110000000121211111112121121212121212212222112111111121222221222111221221112222122211111111111111111111111111", "positions_angstrom": [[2.626, 9.777, 11.285], [5.736, 3.958, 11.459], [3.602, 0.104, 15.472], [2.608, 8.142, 11.225], [3.989, 10.398, 10.652], [8.188, 0.898, 7.073], [1.486, 5.811, 5.424], [3.41, 9.619, 14.171], [8.457, 7.644, 12.917], [5.612, 6.841, 7.42], [10.018, 4.666, 8.683], [8.266, 3.311, 10.404], [9.829, 5.559, 13.768], [2.063, 1.444, 8.044], [8.755, 9.095, 10.627], [3.98, 1.221, 6.095], [5.26, 0.381, 6.666], [0.76, 6.857, 7.739], [5.217, 0.581, 8.266], [10.128, 4.132, 6.177], [8.543, 2.496, 7.399], [6.962, 6.324, 8.219], [1.515, 7.2, 6.333], [6.756, 0.891, 6.261], [4.861, 9.972, 9.375], [1.591, 6.874, 11.227], [9.767, 2.668, 10.721], [9.329, 0.676, 13.18], [9.312, 0.175, 6.098], [10.412, 6.575, 16.846], [7.942, 5.323, 11.935], [1.925, 5.69, 12.272], [3.102, 7.544, 6.547], [0.131, 7.502, 11.476], [4.997, 1.887, 12.679], [2.584, 10.191, 12.869], [6.267, 9.453, 10.001], [0.43, 4.682, 14.584], [1.477, 10.416, 10.33], [10.314, 1.698, 9.508], [6.696, 5.443, 9.58], [4.495, 3.448, 12.402], [1.259, 4.335, 6.137], [4.125, 8.691, 8.682], [1.669, 5.992, 9.873], [7.865, 5.227, 7.353], [2.407, 1.551, 6.414], [10.006, 9.774, 12.769], [8.35, 6.056, 13.31], [0.943, 5.465, 8.56], [9.067, 4.085, 7.432], [7.737, 9.162, 9.388], [7.256, 5.781, 14.449], [0.387, 9.993, 7.963], [9.449, 8.486, 11.955], [9.633, 1.802, 12.085], [1.448, 0.438, 5.718], [7.695, 0.456, 13.127], [3.052, 3.375, 11.614], [7.754, 7.709, 8.652], [0.463, 3.733, 11.044], [8.077, 10.421, 8.418], [7.15, 4.482, 10.826], [1.658, 4.077, 12.098], [0.643, 8.482, 5.78], [5.111, 9.277, 6.341], [0.287, 9.986, 6.34], [4.492, 8.036, 7.225], [2.027, 2.975, 5.68], [0.948, 0.635, 8.964], [1.867, 4.512, 7.64], [1.124, 3.597, 13.568], [8.486, 9.684, 23.038], [0.748, 6.127, 20.702], [4.605, 9.677, 24.524], [8.756, 2.862, 20.927], [0.127, 1.052, 20.548], [9.166, 1.027, 19.164], [9.683, 1.121, 14.701], [2.146, 6.159, 19.167], [0.638, 1.835, 17.322], [4.793, 7.9, 20.506], [0.651, 0.922, 24.135], [4.486, 0.834, 20.156], [7.371, 0.935, 22.754], [0.854, 4.558, 18.446], [4.011, 10.078, 18.368], [5.903, 0.93, 24.148], [7.402, 6.03, 19.131], [3.243, 6.168, 23.044], [3.312, 7.871, 19.18], [1.796, 9.67, 24.562], [5.971, 6.263, 20.589], [4.605, 6.172, 24.525], [3.452, 6.108, 20.934], [1.798, 6.167, 24.562], [2.093, 0.918, 19.322], [7.051, 6.184, 24.576], [1.8, 2.669, 24.561], [8.693, 6.216, 20.834], [4.655, 4.428, 22.56], [0.654, 7.921, 24.139], [4.652, 0.925, 22.563], [0.652, 4.42, 24.138], [2.285, 2.95, 18.088], [2.846, 3.517, 16.357], [4.608, 2.68, 24.517], [6.484, 1.27, 19.785], [7.765, 2.674, 19.17], [9.98, 7.909, 20.442], [9.057, 10.021, 17.173], [7.68, 9.966, 19.131], [3.369, 4.483, 18.983], [10.228, 4.426, 20.476], [9.898, 0.934, 22.551], [3.922, 2.634, 20.874], [9.903, 7.929, 22.555], [4.656, 7.92, 22.566], [9.856, 9.684, 24.509], [5.902, 4.43, 24.15], [8.489, 6.184, 23.044], [8.5, 7.981, 18.794], [7.374, 7.932, 22.758], [7.051, 2.681, 24.57], [7.048, 9.681, 24.567], [8.711, 9.571, 20.899], [4.715, 4.502, 20.449], [6.057, 9.312, 20.086], [2.125, 0.92, 22.747], [9.857, 6.178, 24.517], [6.377, 4.139, 19.3], [8.487, 2.684, 23.039], [3.241, 9.671, 23.045], [0.824, 7.85, 18.954], [9.006, 8.037, 16.619], [0.785, 9.646, 20.51], [9.9, 4.432, 22.554], [2.129, 7.919, 22.754], [7.373, 4.437, 22.759], [2.125, 4.42, 22.748], [0.932, 2.856, 20.514], [9.859, 2.68, 24.511], [5.904, 7.927, 24.152], [3.241, 2.672, 23.04], [10.204, 4.002, 15.856], [4.816, 0.587, 16.964], [8.937, 4.478, 18.84], [1.731, 5.643, 14.969], [4.182, 4.162, 13.782], [2.487, 6.592, 17.211], [5.965, 6.844, 17.982], [8.188, 2.384, 17.166], [3.529, 9.693, 20.937], [5.952, 1.357, 15.338], [9.568, 1.287, 16.61], [4.986, 9.545, 13.631], [9.866, 4.955, 17.299], [2.134, 9.424, 18.952], [6.382, 6.461, 16.106], [1.553, 7.573, 15.971], [4.689, 5.864, 15.713], [2.812, 8.21, 14.635], [3.379, 4.762, 15.231], [10.438, 8.458, 15.331], [7.165, 8.132, 15.764], [6.415, 10.382, 17.475], [1.789, 9.229, 17.128], [8.069, 5.85, 17.035], [5.938, 0.668, 13.683], [4.339, 2.008, 18.102]]}, "structure_after_r2SCAN": {"cell_angstrom": [10.5, 10.5, 30.0], "elements": "Si O O O O Si O Si O O O O O O O O Si O O O O Si Si O Si Si Si Si O O O O O O O O O Si O O O Si Si O O O Si O Si Si Si Si O O Si O O O O O O O Si Si O O Si Si O Si O O Hf O O O Hf O O Hf O Hf Hf Hf O O O Hf Hf Hf O O O O O O O O O O O Hf O Hf Hf O O O Hf Hf O Hf O Hf O O O O O Hf Hf O O O O O Hf O O O O Hf Hf O Hf O O O O O O O Hf Hf O Nb O O O O O O O O Nb O Al Nb Nb Nb O O Al O O O O O Nb O", "tags": "11111001100110100000000001110111011111111100100110011011011010110000000121211111112121121212121212212222112111111121222221222111221221112222122211111111111111111111111111", "positions_angstrom": [[2.632, 9.804, 11.275], [5.81, 3.966, 11.44], [3.74, 0.136, 15.378], [2.626, 8.171, 11.225], [3.985, 10.424, 10.63], [8.188, 0.898, 7.073], [1.486, 5.811, 5.424], [3.5, 9.652, 14.091], [8.523, 7.667, 12.903], [5.612, 6.841, 7.42], [10.018, 4.666, 8.683], [8.31, 3.321, 10.383], [9.924, 5.576, 13.687], [2.063, 1.444, 8.044], [8.769, 9.102, 10.608], [3.98, 1.221, 6.095], [5.26, 0.381, 6.666], [0.76, 6.857, 7.739], [5.217, 0.581, 8.266], [10.128, 4.132, 6.177], [8.543, 2.496, 7.399], [6.962, 6.324, 8.219], [1.515, 7.2, 6.333], [6.756, 0.891, 6.261], [4.861, 9.972, 9.375], [1.627, 6.892, 11.19], [9.811, 2.686, 10.693], [9.384, 0.673, 13.111], [9.312, 0.175, 6.098], [10.581, 6.62, 16.818], [8.02, 5.356, 11.877], [1.977, 5.699, 12.218], [3.102, 7.544, 6.547], [0.152, 7.491, 11.412], [5.032, 1.876, 12.58], [2.616, 10.254, 12.845], [6.267, 9.45, 9.999], [0.535, 4.7, 14.487], [1.473, 10.424, 10.327], [10.315, 1.701, 9.482], [6.71, 5.448, 9.573], [4.55, 3.443, 12.334], [1.259, 4.335, 6.137], [4.125, 8.691, 8.682], [1.712, 6.007, 9.84], [7.865, 5.227, 7.353], [2.407, 1.551, 6.414], [10.1, 9.79, 12.695], [8.439, 6.07, 13.256], [0.943, 5.465, 8.56], [9.067, 4.085, 7.432], [7.737, 9.162, 9.384], [7.359, 5.768, 14.4], [0.387, 9.993, 7.963], [9.498, 8.498, 11.914], [9.71, 1.846, 12.074], [1.448, 0.438, 5.718], [7.762, 0.419, 12.966], [3.12, 3.398, 11.524], [7.754, 7.709, 8.652], [0.523, 3.747, 10.977], [8.077, 10.421, 8.418], [7.206, 4.497, 10.802], [1.728, 4.087, 12.019], [0.643, 8.482, 5.78], [5.111, 9.277, 6.341], [0.287, 9.986, 6.34], [4.492, 8.036, 7.225], [2.027, 2.975, 5.68], [0.948, 0.635, 8.964], [1.867, 4.512, 7.64], [1.208, 3.596, 13.486], [8.785, 9.717, 22.895], [0.993, 6.155, 20.571], [4.904, 9.71, 24.381], [9.047, 2.844, 20.778], [0.345, 1.078, 20.383], [9.422, 1.072, 18.933], [9.699, 1.089, 14.647], [2.373, 6.19, 19.027], [0.822, 1.863, 17.127], [5.02, 7.925, 20.347], [0.95, 0.956, 23.992], [4.769, 0.856, 20.027], [7.67, 0.968, 22.612], [1.044, 4.587, 18.328], [4.208, 10.103, 18.233], [6.202, 0.963, 24.006], [7.613, 6.056, 19.039], [3.542, 6.201, 22.901], [3.516, 7.907, 19.038], [2.095, 9.703, 24.42], [6.212, 6.293, 20.499], [4.904, 6.205, 24.383], [3.7, 6.152, 20.787], [2.097, 6.2, 24.42], [2.247, 0.946, 19.129], [7.35, 6.217, 24.434], [2.1, 2.702, 24.419], [8.95, 6.233, 20.709], [4.954, 4.461, 22.418], [0.953, 7.954, 23.997], [4.951, 0.958, 22.42], [0.952, 4.453, 23.996], [2.456, 2.954, 17.995], [3.012, 3.552, 16.278], [4.908, 2.713, 24.375], [6.752, 1.294, 19.714], [7.986, 2.705, 19.048], [10.22, 7.942, 20.305], [9.201, 9.98, 17.064], [7.912, 9.99, 18.989], [3.567, 4.501, 18.865], [10.479, 4.454, 20.33], [10.197, 0.968, 22.408], [4.172, 2.653, 20.744], [10.202, 7.962, 22.413], [4.955, 7.953, 22.423], [10.155, 9.717, 24.366], [6.201, 4.463, 24.008], [8.788, 6.217, 22.901], [8.688, 7.989, 18.696], [7.673, 7.965, 22.615], [7.35, 2.714, 24.428], [7.347, 9.714, 24.425], [8.987, 9.66, 20.742], [4.934, 4.529, 20.307], [6.285, 9.331, 19.916], [2.424, 0.953, 22.604], [10.156, 6.211, 24.374], [6.603, 4.156, 19.207], [8.786, 2.718, 22.897], [3.54, 9.704, 22.902], [1.038, 7.88, 18.83], [9.112, 8.011, 16.494], [1.037, 9.677, 20.383], [10.199, 4.465, 22.412], [2.428, 7.952, 22.611], [7.672, 4.47, 22.617], [2.424, 4.453, 22.606], [1.182, 2.878, 20.346], [10.158, 2.713, 24.368], [6.203, 7.96, 24.01], [3.54, 2.705, 22.898], [10.326, 4.035, 15.767], [5.0, 0.642, 16.835], [9.135, 4.51, 18.723], [1.833, 5.658, 14.877], [4.252, 4.162, 13.709], [2.664, 6.632, 17.07], [6.098, 6.8, 17.922], [8.341, 2.424, 17.053], [3.785, 9.73, 20.794], [6.109, 1.352, 15.19], [9.709, 1.283, 16.555], [5.049, 9.534, 13.497], [10.039, 4.993, 17.196], [2.337, 9.463, 18.798], [6.48, 6.473, 16.03], [1.668, 7.603, 15.869], [4.784, 5.933, 15.588], [2.912, 8.235, 14.533], [3.482, 4.808, 15.145], [10.531, 8.404, 15.187], [7.224, 8.151, 15.708], [6.607, 10.491, 17.383], [1.906, 9.281, 16.991], [8.238, 5.913, 16.928], [6.012, 0.651, 13.544], [4.547, 2.041, 18.008]]}, "run_times": ["melt and quench of 2 cells with the learned potential PET-MAD, 64 runs (170 atoms): 2,141 to 6,332 s each on 4 vCPUs (AMD EPYC, Intel Xeon).", "r²SCAN relaxation, 128 runs (170 atoms): 119 to 1,205 s each on 16 vCPUs (AMD EPYC, Intel Xeon).", "HSE06 single point, 4 runs (170 atoms): 407 to 812 s each on 16 vCPUs (AMD EPYC)."]}